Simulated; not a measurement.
{"material": "WSTe on PdSe₂", "family": "stacked monolayers of transition-metal dichalcogenides", "design": {"first": "PdSe2", "second": "WSTe"}, "what": "The band offsets of one monolayer on another. The barrier for an electron is the second sheet's conduction edge less the first's, and for a hole the first's valence edge less the second's. Where a sheet's two faces are of different elements, the one named last faces the other sheet. A polar sheet's free structure may be given either way up. No sheet's stability was tested. Structures are Cartesian, in Å.", "method": "Each free sheet is relaxed in r²SCAN+rVV10 within its structure type, after a rough relaxation in PBEsol. Its band edges against the vacuum are HSE06's, with r²SCAN's shift by spin–orbit coupling. A slightly strained common cell, relaxed in r²SCAN+rVV10, adds the dipole that joining makes. It stands for a twisted or incommensurate stack, on which the spacing and binding depend. The sheets' mixing of states and screening of each other are left out, as are excitons, and an alloy is one ordered cell. All is in VASP, without spin polarisation.", "check_against_measurements": {"summary": "Five measured barriers for electrons, all between dichalcogenides of Mo, W or Pt, were missed by 0.07 eV on average, and the difference between two that share a sheet by 0.13 eV, against 0.29 for predicting no change. Three are differences of excitons' energies that neglect their binding, so are probably too small (Baranowski 2017, Catanzaro 2023, Zhao 2024), one is converted from a valence offset (Li 2021, with Goryca 2019's gaps), and the only one from tunnelling spectra was missed by 0.26 eV (Zhang 2025). No polar sheet, no sheet of Zr, Hf or Pd, and no gap or binding energy was checked.", "properties": {"barrier for electrons": {"bar": "missed, with only five measured junctions and four independent changes, where it asks for six of each (their error in a change was 0.13 eV, against 0.29 for predicting none)", "least_change_taken_as_resolved": "0.3 eV"}}, "failed": {"barrier for holes": "an error in a change of 1.12 eV, against a bar of 0.35 and 1.07 for predicting no change, mostly through three doubtful measurements among nine"}}, "first": {"name": "PdSe2", "formula": "PdSe2", "structure_type": "pentagons, like PdSe₂", "edges_against_the_facing_vacuum_eV": {"r2SCAN": {"valence": -5.602, "conduction": -3.962}, "HSE06": {"valence": -6.01, "conduction": -3.734}, "HSE06_with_spin_orbit_shift": {"valence": -6.001, "conduction": -3.749}}, "edges_in_this_cell's_zone": ["0.42 Å⁻¹ from Γ", "0.58 Å⁻¹ from Γ"], "gap_eV": 2.252, "least_direct_gap_eV": 2.351, "vacuum_rise_from_far_to_facing_side_eV": 0.0, "before_relaxing": {"symbols": ["Pd", "Pd", "Se", "Se", "Se", "Se"], "cell": [[5.7498, 0.0, 0.0], [0.0, 5.8793, 0.0], [0.0, 0.0, 15.3986]], "positions": [[0.0, 0.0, 7.6993], [2.8749, 2.93965, 7.6993], [2.242422, -0.67612, 7.0], [-2.242422, 0.67612, 8.3986], [0.632478, 2.26353, 7.0], [-0.632478, -2.26353, 8.3986]]}, "relaxed": {"symbols": ["Pd", "Pd", "Se", "Se", "Se", "Se"], "cell": [[5.646176, 0.0, 0.0], [0.0, 5.847984, 0.0], [0.0, 0.0, 15.520992]], "positions": [[0.0, 0.0, 7.760496], [2.823088, 2.923992, 7.760496], [2.21653, 5.15414, 7.0], [3.429645, 0.693845, 8.520992], [0.606557, 2.230148, 7.0], [5.039618, 3.617837, 8.520992]]}}, "second": {"name": "WSTe", "formula": "WTeS", "structure_type": "trigonal prisms, like MoS₂", "edges_against_the_facing_vacuum_eV": {"r2SCAN": {"valence": -4.419, "conduction": -3.064}, "HSE06": {"valence": -4.64, "conduction": -2.903}, "HSE06_with_spin_orbit_shift": {"valence": -4.597, "conduction": -2.948}}, "edges_in_this_cell's_zone": ["0.06 Å⁻¹ from Γ", "K"], "gap_eV": 1.649, "least_direct_gap_eV": 1.746, "vacuum_rise_from_far_to_facing_side_eV": -1.481, "before_relaxing": {"symbols": ["S", "W", "Te"], "cell": [[3.1702, 0.0, 0.0], [-1.5851, 2.745474, 0.0], [0.0, 0.0, 17.635568]], "positions": [[0.0, 1.830316, 7.0], [0.0, 0.0, 8.583144], [0.0, 1.830316, 10.635568]]}, "relaxed": {"symbols": ["S", "W", "Te"], "cell": [[3.349885, 0.0, 0.0], [-1.674943, 2.901086, 0.0], [0.0, 0.0, 17.371237]], "positions": [[-0.0, 1.934057, 7.0], [-0.0, 0.0, 8.476005], [-0.0, 1.934057, 10.371237]]}}, "alignment": "type II, with electrons in PdSe₂ and holes in WSTe, 1.02 eV apart", "barriers_from_first_into_second_eV": {"electron": 0.629, "hole": -1.232}, "stack": {"principal_strains": [[0.017, -0.0251], [0.0271, -0.0161]], "spacing_A": 3.531, "rigid_binding_meV_per_A2": 16.43, "rise_of_second_sheet_by_the_dipole_eV": -0.172, "before_relaxing": {"symbols": ["Pd", "Pd", "Se", "Se", "Se", "Se", "Pd", "Pd", "Se", "Se", "Se", "Se", "Pd", "Pd", "Se", "Se", "Se", "Se", "Pd", "Pd", "Se", "Se", "Se", "Se", "Pd", "Pd", "Se", "Se", "Se", "Se", "Pd", "Pd", "Se", "Se", "Se", "Se", "S", "W", "Te", "S", "W", "Te", "S", "W", "Te", "S", "W", "Te", "S", "W", "Te", "S", "W", "Te", "S", "W", "Te", "S", "W", "Te", "S", "W", "Te", "S", "W", "Te", "S", "W", "Te", "S", "W", "Te", "S", "W", "Te", "S", "W", "Te", "S", "W", "Te", "S", "W", "Te", "S", "W", "Te", "S", "W", "Te", "S", "W", "Te", "S", "W", "Te"], "cell": [[12.401585, 0.0, 0.0], [4.645696, 15.838105, 0.0], [0.0, 0.0, 22.321229]], "positions": [[12.139137, 13.198421, 7.760496], [10.977713, 9.238895, 7.760496], [12.490897, 7.509167, 7.0], [9.46453, 10.968623, 8.520992], [12.597776, 10.901541, 7.0], [9.357651, 7.576248, 8.520992], [7.230992, 10.558737, 7.760496], [6.069568, 6.599211, 7.760496], [7.582752, 4.869482, 7.0], [4.556386, 8.328938, 8.520992], [7.689632, 8.261857, 7.0], [4.449506, 4.936564, 8.520992], [9.816289, 5.279368, 7.760496], [8.654865, 1.319842, 7.760496], [14.813745, 15.428219, 7.0], [7.141682, 3.04957, 8.520992], [10.274928, 2.982488, 7.0], [11.680499, 15.495301, 8.520992], [2.322848, 7.919053, 7.760496], [1.161424, 3.959526, 7.760496], [2.674608, 2.229798, 7.0], [12.049826, 5.689254, 8.520992], [2.781488, 5.622172, 7.0], [11.942947, 2.29688, 8.520992], [4.908144, 2.639684, 7.760496], [8.392416, 14.518263, 7.760496], [9.9056, 12.788535, 7.0], [2.233538, 0.409886, 8.520992], [5.366784, 0.342804, 7.0], [6.772354, 12.855617, 8.520992], [0.0, 0.0, 7.760496], [3.484272, 11.878579, 7.760496], [4.997456, 10.148851, 7.0], [14.372674, 13.608307, 8.520992], [5.104335, 13.541225, 7.0], [14.265795, 10.215933, 8.520992], [14.516067, 13.368421, 15.321229], [14.0246, 15.2162, 13.845224], [14.516067, 13.368421, 11.949992], [11.183386, 12.576516, 15.321229], [10.691919, 14.424295, 13.845224], [11.183386, 12.576516, 11.949992], [13.586928, 10.2008, 15.321229], [13.095461, 12.048579, 13.845224], [13.586928, 10.2008, 11.949992], [7.850705, 11.784611, 15.321229], [7.359238, 13.63239, 13.845224], [7.850705, 11.784611, 11.949992], [10.254247, 9.408895, 15.321229], [9.76278, 11.256674, 13.845224], [10.254247, 9.408895, 11.949992], [12.657789, 7.033179, 15.321229], [12.166322, 8.880958, 13.845224], [12.657789, 7.033179, 11.949992], [4.518024, 10.992706, 15.321229], [4.026557, 12.840484, 13.845224], [4.518024, 10.992706, 11.949992], [6.921566, 8.61699, 15.321229], [6.430099, 10.464769, 13.845224], [6.921566, 8.61699, 11.949992], [9.325108, 6.241274, 15.321229], [8.833641, 8.089053, 13.845224], [9.325108, 6.241274, 11.949992], [11.72865, 3.865558, 15.321229], [11.237182, 5.713337, 13.845224], [11.72865, 3.865558, 11.949992], [3.588885, 7.825085, 15.321229], [3.097418, 9.672863, 13.845224], [3.588885, 7.825085, 11.949992], [5.992427, 5.449369, 15.321229], [5.500959, 7.297147, 13.845224], [5.992427, 5.449369, 11.949992], [8.395969, 3.073653, 15.321229], [7.904501, 4.921432, 13.845224], [8.395969, 3.073653, 11.949992], [10.79951, 0.697937, 15.321229], [10.308043, 2.545716, 13.845224], [10.79951, 0.697937, 11.949992], [2.659746, 4.657463, 15.321229], [2.168278, 6.505242, 13.845224], [2.659746, 4.657463, 11.949992], [5.063287, 2.281748, 15.321229], [4.57182, 4.129526, 13.845224], [5.063287, 2.281748, 11.949992], [12.112525, 15.744137, 15.321229], [6.975362, 1.753811, 13.845224], [12.112525, 15.744137, 11.949992], [1.730606, 1.489842, 15.321229], [1.239139, 3.337621, 13.845224], [1.730606, 1.489842, 11.949992], [8.779844, 14.952232, 15.321229], [3.642681, 0.961905, 13.845224], [8.779844, 14.952232, 11.949992], [5.447163, 14.160327, 15.321229], [0.31, 0.17, 13.845224], [5.447163, 14.160327, 11.949992]]}, "relaxed": {"symbols": ["Pd", "Pd", "Se", "Se", "Se", "Se", "Pd", "Pd", "Se", "Se", "Se", "Se", "Pd", "Pd", "Se", "Se", "Se", "Se", "Pd", "Pd", "Se", "Se", "Se", "Se", "Pd", "Pd", "Se", "Se", "Se", "Se", "Pd", "Pd", "Se", "Se", "Se", "Se", "S", "W", "Te", "S", "W", "Te", "S", "W", "Te", "S", "W", "Te", "S", "W", "Te", "S", "W", "Te", "S", "W", "Te", "S", "W", "Te", "S", "W", "Te", "S", "W", "Te", "S", "W", "Te", "S", "W", "Te", "S", "W", "Te", "S", "W", "Te", "S", "W", "Te", "S", "W", "Te", "S", "W", "Te", "S", "W", "Te", "S", "W", "Te", "S", "W", "Te"], "cell": [[12.401585, 0.0, 0.0], [4.645696, 15.838105, 0.0], [0.0, 0.0, 22.47399]], "positions": [[12.138588, 13.193378, 7.820099], [10.984845, 9.237639, 7.821814], [12.469331, 7.491287, 7.026088], [9.495521, 10.987373, 8.598734], [12.589576, 10.913356, 7.030723], [9.353117, 7.569956, 8.574778], [7.23235, 10.556032, 7.821516], [6.07597, 6.602518, 7.823598], [7.560226, 4.858082, 7.020516], [4.586997, 8.358336, 8.589396], [7.684938, 8.276153, 7.035121], [4.452765, 4.926976, 8.575766], [9.812646, 5.272722, 7.822945], [8.658347, 1.319386, 7.821597], [14.794935, 15.423975, 7.0], [7.160728, 3.070806, 8.581209], [10.270022, 2.992265, 7.040867], [11.663565, 15.483386, 8.557535], [14.72639, 7.912639, 7.81819], [1.164443, 3.955217, 7.823374], [2.650112, 2.214137, 7.021222], [12.071576, 5.7008, 8.590488], [2.77601, 5.629292, 7.04368], [11.944686, 2.280144, 8.57467], [4.903578, 2.634625, 7.815391], [8.397872, 14.512797, 7.815597], [9.884602, 12.768947, 7.02548], [2.265849, 0.421082, 8.581423], [5.35293, 0.353917, 7.01615], [6.772022, 12.84153, 8.580227], [0.00023, -0.004843, 7.820216], [15.895561, 11.880292, 7.812998], [4.98133, 10.13617, 7.013576], [14.403478, 13.644211, 8.56876], [5.103042, 13.553543, 7.040992], [14.276086, 10.206106, 8.545852], [14.524445, 13.362184, 15.472875], [14.022177, 15.224083, 14.007127], [14.518158, 13.354614, 12.132916], [11.178565, 12.573059, 15.467565], [10.681147, 14.427547, 13.992985], [11.190937, 12.574459, 12.096041], [13.594441, 10.19551, 15.47399], [13.07862, 12.055997, 14.01095], [13.580192, 10.198691, 12.129794], [7.854994, 11.78099, 15.460279], [7.350365, 13.642758, 13.990115], [7.853568, 11.782225, 12.107216], [10.249427, 9.405246, 15.464776], [9.756049, 11.264862, 13.989893], [10.261204, 9.403352, 12.10468], [12.662573, 7.028445, 15.472449], [12.15406, 8.887728, 14.010033], [12.663966, 7.042351, 12.113122], [4.524323, 10.985251, 15.465361], [4.024703, 12.842333, 13.99824], [4.520226, 10.98986, 12.095032], [6.926411, 8.613251, 15.461384], [6.419807, 10.469758, 13.991079], [6.926587, 8.615853, 12.094029], [9.326975, 6.237443, 15.464573], [8.823088, 8.095007, 13.990309], [9.331905, 6.23189, 12.108194], [11.73142, 3.86403, 15.468546], [11.230632, 5.724308, 13.99959], [11.733044, 3.870625, 12.110406], [3.595378, 7.819219, 15.46439], [3.092227, 9.679991, 13.996188], [3.584678, 7.814544, 12.112792], [5.994888, 5.445277, 15.461242], [5.496003, 7.303935, 13.99034], [6.00141, 5.446676, 12.101554], [8.400857, 3.067367, 15.467454], [7.896795, 4.926032, 13.997234], [8.4106, 3.068141, 12.112972], [10.806056, 0.695885, 15.470726], [10.304191, 2.550488, 13.997913], [10.800179, 0.690841, 12.101945], [2.668146, 4.650836, 15.467116], [2.157871, 6.508797, 14.00179], [2.652742, 4.654452, 12.10295], [5.065556, 2.279766, 15.460812], [4.562359, 4.136218, 13.987024], [5.065281, 2.277853, 12.095435], [12.112805, 15.73995, 15.46649], [6.965732, 1.763769, 13.996429], [12.128521, 15.740149, 12.125129], [1.735853, 1.483784, 15.464938], [1.228624, 3.348935, 14.002921], [1.72509, 1.496383, 12.115766], [8.78378, 14.948808, 15.461131], [3.635638, 0.968513, 13.990377], [8.783563, 14.949826, 12.095663], [5.453217, 14.155602, 15.464339], [0.297162, 0.1769, 13.997501], [5.445612, 14.163447, 12.101356]]}}, "run_times": ["r²SCAN+rVV10 relaxation of a free sheet in VASP, on 6×6 k-points (6 atoms): 1,271 s on 16 vCPUs (Intel Xeon).", "r²SCAN and HSE06 bands of a free sheet in VASP, on 8×8 k-points (6 atoms): 266 s on 16 vCPUs (AMD EPYC).", "r²SCAN bands of a free sheet with spin–orbit coupling in VASP, on 16×16 k-points (6 atoms): 505 s on 16 vCPUs (AMD EPYC).", "r²SCAN+rVV10 relaxation of a free sheet in VASP, on 10×10 k-points (3 atoms): 247 s on 16 vCPUs (Intel Xeon).", "r²SCAN and HSE06 bands of a free sheet in VASP, on 18×18 k-points (3 atoms): 421 s on 16 vCPUs (AMD EPYC).", "r²SCAN bands of a free sheet with spin–orbit coupling in VASP, on 36×36 k-points (3 atoms): 406 s on 16 vCPUs (Intel Xeon).", "r²SCAN+rVV10 search for the stack's spacing in VASP, on 2×2 k-points (96 atoms): 2,817 s on 60 vCPUs (AMD EPYC).", "r²SCAN+rVV10 relaxation of the stack in VASP, on 2×2 k-points (96 atoms): 3,057 s on 60 vCPUs (AMD EPYC).", "r²SCAN+rVV10 energy and dipole of the stack in VASP, on 2×2 k-points (96 atoms): 1,699 s on 60 vCPUs (AMD EPYC).", "r²SCAN+rVV10 energy and dipole of the stack's lower sheet in VASP, on 2×2 k-points (36 atoms): 472 s on 60 vCPUs (AMD EPYC).", "r²SCAN+rVV10 energy and dipole of the stack's upper sheet in VASP, on 2×2 k-points (60 atoms): 1,172 s on 60 vCPUs (AMD EPYC)."]}